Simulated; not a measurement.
{"material": "amorphous SiO₂/largely crystalline HfO₂ with an oxide layer of C, at 10.9×10¹⁴ cations/cm²", "family": "thinner and thicker dipole layers between amorphous silica and largely crystalline hafnia", "design": {"dopant": "C", "codopant": null, "share": 50, "cations": 12}, "added_cations_1e14_per_cm2": {"C": 10.88}, "method": "Learned potentials made this structure. NEP89 quenched the two films, and PET-MAD relaxed them, and then, with every mass set to 25 u, melted the middle of the stack at 5000 K, held it at 3200 K for 4.5 ps, cooled it to 1400 K in 9 ps and then to 100 K, and relaxed it. r²SCAN at 500 eV (PAW, Γ point, dipole correction) then relaxed it for up to 12 steps, towards 0.12 eV/Å. Atoms tagged 0 stayed where the potentials put them, and those tagged 2 moved as one body. The undoped stacks' and crystalline oxides' values were calculated beforehand in the DFT code, with the same PAW files. A threshold shift is the vacuum step of a blank, which is the same stack with a layer of HfO₂, less this stack's. In trials with C alone, at eight cations a cell, no chain of bonds joined the silica to the hafnia in 12 of 16 cells. The shift of such a cell is that of two separate faces with the oxide between them, and not of a bonded gate stack. About half of the carbon was free CO₂. The blank's layer has as many cations as this one. What HSE06 adds to the blank is taken from a blank with eight. No cell was tested for whether bonds still join the silica to the hafnia.", "check_against_measurements": "At this dose the method failed its check. With La, Al and Y, mean shifts from the blank were 0.37 V off, where predicting no shift gives 0.29, though the three came out in the measured order. From the stack with no layer, which wasn't the check's zero, they were 0.20 V off. The measured values were interpolated or scaled from other doses, and the other elements and quantities are unchecked at this one. No measured shift was compared for C.", "limits": "There is no silicon channel, gate metal or fixed charge, and the layer was put at the interface by hand. The potentials have no explicit long-range electrostatics. PET-MAD's energies favour large dipoles more than r²SCAN's do, so it probably exaggerates differences between layers. The slab's free faces can set its gap. The melt's height is fixed by an assumed volume for each oxide, which the added thickness mostly repeats.", "note": "This is one small glass. Its step scatters from glass to glass by 0.6 to 1.2 V, depending on the layer, so only the mean of many is a prediction. A state's shares are as the DFT code divides it among the atoms, and another division would give other shares.", "zero_of_the_shifts": "The blank only adds HfO₂ to HfO₂, which should shift nothing, yet its vacuum step lies 0.41 ± 0.05 V from that of the stack with no layer, for an unknown cause. So the zero of these shifts is unsure by about that much, and those from the blank were mostly more negative than the measured ones.", "left_out_of_the_mean_because": "the gap was under 0.2 eV", "r2SCAN": {"vacuum_step_hafnia_less_silica_eV": -2.471, "slab_gap_eV": 0.027, "highest_filled_state_shares": {"O": 0.41, "Si": 0.0, "Hf": 0.59, "C": 0.0}, "lowest_empty_state_shares": {"O": 0.96, "Si": 0.04, "Hf": 0.0, "C": 0.0}, "threshold_shift_V": 0.149, "largest_force_left_eV_per_angstrom": 0.297, "dopants": {"C": {"effective_coordination_number": 2.08, "oxygen_bond_angstrom": 1.171, "share_of_its_oxygens_on_Si": 0.0, "share_of_its_oxygens_on_Hf": 0.2}}, "Si_O_Si_bridges": 47, "oxygens_on_one_Si": 2, "O_O_bonds": 0}, "structure_from_the_learned_potentials": {"cell_angstrom": [10.5, 10.5, 32.0], "elements": "O O O O O Si Si O Si Si Si Si O O O O O O Si O O O Si O Si Si O Si Si O O O O O O Si O O O O Si O O O O Si Si Si O O O Si Si Si O O O O O O O Si O O O Si O O Si Si O O Hf Hf O Hf Hf O Hf O O O O O Hf O O O O Hf O O Hf Hf Hf Hf Hf O Hf O O Hf Hf O O O O O O O O Hf O O Hf O Hf O O O O O Hf O O Hf O O O O O Hf O O O O Hf O Hf O O O Hf O O O C O O O O O C O O C C O C O O O O C O O O C C C O O O O O O C C C O", "tags": "111000101010110100111100010011000101110011101011010100111101110001110000212121122211121111122121111122212111222222222221211111122122211121121222111111111111111111111111111111111111", "positions_angstrom": [[7.382, 0.947, 9.334], [1.2, 7.962, 9.453], [9.58, 8.683, 12.564], [3.056, 2.138, 5.162], [9.836, 2.84, 7.455], [6.588, 8.017, 8.412], [9.377, 7.138, 12.044], [6.633, 6.939, 7.208], [2.767, 8.244, 9.188], [5.746, 5.693, 6.72], [5.568, 3.623, 11.219], [9.728, 3.36, 5.9], [9.155, 9.769, 10.324], [3.037, 1.728, 13.369], [7.892, 8.933, 8.257], [2.655, 0.474, 11.144], [4.562, 0.267, 6.329], [6.863, 2.815, 7.395], [6.393, 6.715, 11.381], [1.582, 2.783, 11.468], [6.66, 2.62, 11.906], [6.481, 7.4, 9.912], [1.737, 2.535, 5.996], [1.404, 1.349, 7.072], [3.181, 6.99, 6.575], [0.602, 6.487, 9.759], [0.522, 5.616, 8.404], [4.098, 9.515, 7.196], [9.328, 10.131, 11.871], [3.447, 9.381, 13.044], [2.936, 9.624, 8.348], [5.341, 8.984, 8.085], [10.031, 4.957, 6.026], [0.127, 0.592, 11.997], [1.696, 6.51, 6.174], [1.229, 1.282, 11.006], [3.519, 8.24, 10.608], [10.491, 6.267, 12.886], [3.284, 7.019, 8.21], [5.412, 4.876, 8.081], [3.586, 0.415, 12.498], [0.637, 1.448, 9.533], [6.097, 5.132, 11.206], [1.871, 3.975, 6.764], [4.139, 3.606, 11.962], [6.883, 3.196, 5.8], [1.522, 5.824, 12.477], [2.711, 3.151, 12.557], [3.531, 8.483, 6.073], [2.043, 4.468, 13.25], [0.426, 2.668, 5.04], [3.709, 7.992, 12.196], [5.512, 3.273, 8.195], [0.095, 1.511, 8.027], [6.415, 0.346, 10.267], [7.797, 6.824, 12.205], [1.514, 5.68, 10.849], [9.68, 6.803, 10.474], [6.562, 4.777, 5.671], [5.199, 0.545, 12.399], [7.973, 0.367, 12.437], [8.449, 10.231, 8.97], [9.449, 0.382, 7.93], [4.343, 6.039, 5.995], [8.344, 2.953, 5.192], [6.617, 1.003, 11.78], [5.387, 2.966, 9.755], [5.233, 7.416, 12.299], [0.892, 5.282, 6.866], [4.426, 1.811, 5.953], [4.299, 2.592, 7.376], [5.72, 2.302, 5.105], [7.409, 1.797, 26.53], [0.407, 8.83, 22.681], [2.156, 0.654, 26.949], [7.525, 3.572, 22.758], [3.909, 1.804, 26.53], [5.691, 10.049, 23.21], [7.52, 10.477, 22.323], [2.153, 5.908, 26.957], [0.406, 3.057, 24.951], [9.156, 8.347, 26.899], [1.1, 2.856, 18.976], [0.421, 3.424, 21.789], [0.564, 7.421, 19.387], [5.661, 0.654, 26.953], [6.737, 9.858, 17.82], [7.294, 5.392, 21.7], [5.656, 6.918, 23.16], [3.883, 3.396, 22.605], [8.864, 9.299, 23.295], [0.404, 5.583, 25.143], [3.904, 7.058, 26.527], [0.463, 5.392, 22.36], [9.157, 9.715, 25.421], [3.835, 0.215, 22.593], [7.782, 7.169, 23.193], [9.215, 7.737, 18.717], [5.758, 6.518, 21.095], [7.39, 2.926, 20.442], [9.154, 5.906, 26.96], [0.406, 1.8, 26.53], [5.658, 9.718, 25.424], [2.51, 1.828, 22.954], [5.656, 5.91, 26.957], [4.171, 5.309, 21.63], [2.722, 7.997, 19.716], [7.316, 8.068, 21.498], [7.409, 0.332, 25.132], [5.656, 3.096, 26.904], [9.157, 3.092, 26.913], [2.156, 9.721, 25.421], [2.153, 8.349, 26.893], [0.405, 8.309, 24.94], [7.407, 7.054, 26.529], [0.405, 0.336, 25.135], [9.156, 4.464, 25.438], [7.416, 3.055, 24.951], [5.652, 8.35, 26.899], [0.14, 0.296, 22.191], [3.907, 8.31, 24.941], [3.228, 3.821, 16.726], [7.642, 8.546, 19.528], [1.746, 7.124, 22.659], [8.31, 1.751, 22.686], [3.576, 6.611, 23.156], [2.249, 9.639, 23.348], [7.411, 8.304, 24.943], [3.905, 5.582, 25.144], [5.655, 4.033, 23.387], [3.91, 0.336, 25.137], [5.656, 4.47, 25.435], [2.158, 3.095, 26.905], [9.692, 6.942, 22.801], [6.109, 7.349, 19.332], [2.331, 4.736, 23.337], [0.404, 7.056, 26.527], [1.302, 0.498, 16.758], [0.48, 1.96, 23.003], [9.155, 0.649, 26.951], [4.867, 1.826, 21.927], [7.408, 5.582, 25.143], [2.153, 4.468, 25.434], [3.908, 3.057, 24.948], [8.684, 1.633, 17.614], [9.148, 4.486, 23.381], [1.972, 3.064, 19.694], [3.338, 9.915, 20.71], [9.248, 3.616, 10.543], [6.694, 5.728, 16.458], [4.106, 8.016, 21.496], [1.212, 8.78, 17.422], [8.479, 9.018, 15.282], [0.237, 8.678, 20.75], [7.481, 8.466, 15.081], [3.342, 8.63, 20.598], [9.301, 2.384, 16.971], [8.095, 5.167, 14.695], [4.17, 3.459, 16.148], [7.524, 10.367, 20.385], [1.146, 5.904, 17.654], [8.142, 4.864, 8.938], [4.137, 9.787, 16.496], [7.384, 5.452, 15.564], [5.113, 3.09, 15.586], [4.452, 7.593, 15.81], [9.896, 3.148, 16.339], [1.252, 9.899, 17.081], [8.699, 4.233, 9.731], [6.884, 3.529, 19.58], [6.36, 4.135, 18.756], [2.619, 6.971, 12.813], [9.47, 9.571, 15.53], [0.517, 5.82, 20.453], [2.905, 3.251, 20.375], [1.39, 6.125, 15.364], [1.271, 5.997, 16.492], [4.307, 8.691, 16.137], [6.146, 0.342, 18.06], [5.555, 1.297, 18.287]]}, "structure_after_r2SCAN": {"cell_angstrom": [10.5, 10.5, 32.0], "elements": "O O O O O Si Si O Si Si Si Si O O O O O O Si O O O Si O Si Si O Si Si O O O O O O Si O O O O Si O O O O Si Si Si O O O Si Si Si O O O O O O O Si O O O Si O O Si Si O O Hf Hf O Hf Hf O Hf O O O O O Hf O O O O Hf O O Hf Hf Hf Hf Hf O Hf O O Hf Hf O O O O O O O O Hf O O Hf O Hf O O O O O Hf O O Hf O O O O O Hf O O O O Hf O Hf O O O Hf O O O C O O O O O C O O C C O C O O O O C O O O C C C O O O O O O C C C O", "tags": "111000101010110100111100010011000101110011101011010100111101110001110000212121122211121111122121111122212111222222222221211111122122211121121222111111111111111111111111111111111111", "positions_angstrom": [[7.409, 0.994, 9.323], [1.209, 7.95, 9.472], [9.584, 8.677, 12.559], [3.056, 2.138, 5.162], [9.836, 2.84, 7.455], [6.588, 8.017, 8.412], [9.38, 7.131, 12.05], [6.633, 6.939, 7.208], [2.769, 8.244, 9.185], [5.746, 5.693, 6.72], [5.571, 3.593, 11.221], [9.728, 3.36, 5.9], [9.159, 9.763, 10.308], [3.02, 1.722, 13.411], [7.892, 8.933, 8.257], [2.702, 0.502, 11.163], [4.562, 0.267, 6.329], [6.863, 2.815, 7.395], [6.399, 6.691, 11.375], [1.587, 2.775, 11.504], [6.673, 2.581, 11.868], [6.484, 7.372, 9.906], [1.737, 2.535, 5.996], [1.404, 1.349, 7.072], [3.181, 6.99, 6.575], [0.608, 6.474, 9.764], [0.522, 5.616, 8.404], [4.098, 9.515, 7.196], [9.338, 10.126, 11.849], [3.465, 9.374, 13.036], [2.936, 9.624, 8.348], [5.341, 8.984, 8.085], [10.031, 4.957, 6.026], [0.161, 0.56, 11.985], [1.696, 6.51, 6.174], [1.255, 1.28, 11.004], [3.525, 8.24, 10.602], [10.496, 6.261, 12.899], [3.284, 7.019, 8.21], [5.412, 4.876, 8.081], [3.61, 0.426, 12.535], [0.667, 1.458, 9.53], [6.102, 5.106, 11.232], [1.871, 3.975, 6.764], [4.153, 3.577, 11.998], [6.883, 3.196, 5.8], [1.526, 5.819, 12.482], [2.719, 3.142, 12.59], [3.531, 8.483, 6.073], [2.054, 4.476, 13.272], [0.426, 2.668, 5.04], [3.718, 7.988, 12.184], [5.512, 3.273, 8.195], [0.095, 1.511, 8.027], [6.339, 0.181, 10.369], [7.802, 6.803, 12.209], [1.516, 5.661, 10.855], [9.688, 6.784, 10.485], [6.562, 4.777, 5.671], [5.221, 0.586, 12.549], [8.0, 0.364, 12.453], [8.417, 10.258, 8.972], [9.449, 0.382, 7.93], [4.343, 6.039, 5.995], [8.344, 2.953, 5.192], [6.614, 0.952, 11.784], [5.348, 2.973, 9.752], [5.234, 7.394, 12.29], [0.892, 5.282, 6.866], [4.426, 1.811, 5.953], [4.299, 2.592, 7.376], [5.72, 2.302, 5.105], [7.086, 2.022, 26.715], [0.064, 9.055, 22.846], [1.833, 0.878, 27.134], [7.173, 3.738, 22.922], [3.585, 2.029, 26.714], [5.329, 10.351, 23.413], [7.195, 10.596, 22.561], [1.83, 6.132, 27.142], [0.082, 3.282, 25.136], [8.833, 8.572, 27.084], [0.636, 3.1, 19.238], [0.021, 3.657, 22.064], [0.184, 7.629, 19.641], [5.337, 0.878, 27.138], [7.046, 9.945, 17.97], [6.921, 5.609, 21.908], [5.267, 7.144, 23.465], [3.517, 3.745, 22.805], [8.751, 9.827, 23.556], [0.08, 5.807, 25.328], [3.58, 7.282, 26.712], [0.097, 5.656, 22.574], [8.833, 9.94, 25.605], [3.48, 0.574, 22.86], [7.417, 7.028, 23.473], [9.013, 7.841, 18.697], [5.396, 6.87, 21.389], [6.916, 3.165, 20.618], [8.83, 6.13, 27.145], [0.082, 2.025, 26.715], [5.334, 9.943, 25.609], [2.13, 2.135, 23.223], [5.332, 6.134, 27.141], [3.848, 5.58, 21.822], [2.171, 8.483, 19.99], [7.07, 8.402, 21.993], [7.085, 0.557, 25.317], [5.332, 3.32, 27.089], [8.834, 3.317, 27.097], [1.832, 9.946, 25.606], [1.829, 8.573, 27.078], [0.082, 8.533, 25.125], [7.083, 7.279, 26.714], [0.082, 0.56, 25.319], [8.832, 4.689, 25.622], [7.092, 3.28, 25.136], [5.329, 8.574, 27.084], [0.098, 0.485, 22.139], [3.583, 8.534, 25.126], [3.233, 4.402, 16.875], [7.722, 8.71, 20.008], [1.366, 7.4, 22.573], [8.058, 1.948, 22.849], [3.184, 6.982, 23.413], [1.959, 9.82, 23.537], [7.087, 8.529, 25.128], [3.582, 5.806, 25.329], [5.348, 4.239, 23.574], [3.586, 0.56, 25.322], [5.333, 4.694, 25.62], [1.834, 3.32, 27.089], [9.37, 7.23, 23.106], [6.091, 7.662, 19.705], [1.948, 5.053, 23.526], [0.081, 7.281, 26.711], [1.126, 0.952, 16.996], [0.075, 2.092, 23.146], [8.831, 0.873, 27.135], [4.477, 2.157, 22.112], [7.084, 5.806, 25.328], [1.83, 4.693, 25.618], [3.584, 3.282, 25.132], [8.597, 2.517, 17.43], [8.708, 4.828, 23.559], [1.504, 3.327, 19.959], [3.036, 10.3, 20.955], [9.363, 3.568, 10.556], [6.452, 6.337, 16.924], [3.734, 8.314, 21.598], [0.861, 9.226, 17.59], [8.226, 9.466, 15.206], [-0.742, 8.75, 20.954], [7.285, 8.831, 14.971], [2.955, 9.029, 20.816], [9.394, 3.215, 16.945], [8.001, 5.734, 15.298], [4.18, 4.112, 16.266], [7.308, 10.578, 20.617], [1.182, 6.375, 17.879], [8.113, 4.778, 9.022], [4.216, 9.74, 16.246], [7.221, 6.042, 16.103], [5.127, 3.812, 15.668], [4.196, 7.553, 15.468], [10.186, 3.917, 16.469], [0.991, 10.347, 17.292], [8.738, 4.163, 9.779], [6.244, 3.72, 19.836], [5.578, 4.277, 19.081], [2.619, 6.973, 12.805], [9.16, 10.107, 15.467], [0.027, 5.996, 20.63], [2.459, 3.536, 20.603], [1.256, 6.394, 15.562], [1.214, 6.379, 16.705], [4.214, 8.648, 15.84], [6.414, 0.424, 18.087], [5.785, 1.382, 18.166]]}, "run_times": ["melt and quench of 2 cells with the learned potential PET-MAD, 64 runs (180 atoms): 2,877 to 6,051 s each on 4 vCPUs (AMD EPYC, Intel Xeon).", "r²SCAN relaxation, 117 runs (180 atoms): 285 to 1,718 s each on 16 vCPUs (AMD EPYC, Intel Xeon).", "HSE06 single point, 3 runs (180 atoms): 545 to 676 s each on 16 vCPUs (AMD EPYC).", "r²SCAN relaxation, 4 runs (180 atoms): 902 to 1,943 s each on 16 vCPUs (AMD EPYC, Intel Xeon)."]}